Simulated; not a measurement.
{"series": "on several surfaces: first AlMe₃ monomer binds at X–H and loses Me as CH₄; and in this step the grafted group loses Me as CH₄ to another X–H", "what_changes": "the surface", "about": "These values are gathered from the members' own records, and the series may have further members that aren't given here. A pair of members is compared in the methods that have both. The methods disagree on it if two put it in opposite orders, each by more than any stated margin, and it's otherwise too close to tell if one is within that margin. Signs are counted likewise. A percentage is null where the mean size is within the margin. Agreement between methods doesn't show that they're right.", "quantities": [{"quantity": "the barrier from the lowest earlier minimum on the surface to the saddle, in eV", "methods_and_checks": [{"for": ["AlN(10-10), with one NH₂ on each top Al and one H on each top N", "amorphous InGaZnO₄ with 6.9 OH per nm²", "amorphous Ta₂O₅ with 4.7 OH per nm²", "hydroxylated hexagonal La₂O₃(0001), with 10.0 OH per nm²", "hydroxylated α-Al₂O₃(0001), with 15.3 bridging OH per nm²"], "about": "Plane-wave PAW DFT on slabs in the DFT code, with no zero-point terms. A learned potential proposed the structures, r²SCAN+rVV10 converged them, and any other method is a single point on those. This sort of step missed our check against measurements. Against 4 measured apparent activation energies, of silanes with silica's OH and of water with Al–CH₃, with zero-point terms added, r²SCAN+rVV10 was off by 0.27 eV on average (31% of their mean size), and too low in 2. On the same structures the error was 0.26 eV (30%) in HSE06-D3(BJ), 0.28 eV (33%) in rev-vdW-DF2, 0.48 eV (56%) in RPBE. Of 5 differences over 0.3 eV between those cases, r²SCAN+rVV10 had the right sign in 3, and was off by 0.45 eV (55%) on average. One reference was measured in supercritical CO₂, and one is our slope through two measured rates. No barrier of a metal precursor, or on a nitride, was checked. As a rough test of energies, one molecule's ligand exchanges in r²SCAN+rVV10 released this share of a whole cycle's measured heat, which includes the film's condensation: 72% for Al₂O₃. RPBE has no dispersion term, so can put a state that dispersion binds, as it does a large adsorbed molecule, far too high. The methods' agreement is therefore also counted without it."}, {"for": ["amorphous SiO₂ with 4.1 OH per nm²"], "about": "Plane-wave PAW DFT on slabs in the DFT code, with no zero-point terms. A learned potential proposed the structures, r²SCAN+rVV10 converged them, and any other method is a single point on those. This sort of step missed our check against measurements. Against 4 measured apparent activation energies, of silanes with silica's OH and of water with Al–CH₃, with zero-point terms added, r²SCAN+rVV10 was off by 0.27 eV on average (31% of their mean size), and too low in 2. On the same structures the error was 0.26 eV (30%) in HSE06-D3(BJ), 0.28 eV (33%) in rev-vdW-DF2, 0.48 eV (56%) in RPBE. Of 5 differences over 0.3 eV between those cases, r²SCAN+rVV10 had the right sign in 3, and was off by 0.45 eV (55%) on average. One reference was measured in supercritical CO₂, and one is our slope through two measured rates. No barrier of a metal precursor, or on a nitride, was checked. As a rough test of energies, one molecule's ligand exchanges in r²SCAN+rVV10 released this share of a whole cycle's measured heat, which includes the film's condensation: 72% for Al₂O₃. RPBE has no dispersion term, so can put a state that dispersion binds, as it does a large adsorbed molecule, far too high. The methods' agreement is therefore also counted without it. A value “on a cluster” is a hybrid's on the slab, corrected to the named method on a cluster that is cut from it, and so isn't independent of that hybrid's."}], "members": [{"member": "AlN(10-10), with one NH₂ on each top Al and one H on each top N", "note": "Its own record lists a doubt. Its path starts with a bond already parted, so its barrier may be only a later part's.", "r²SCAN+rVV10": 1.55, "HSE06-D3(BJ)": 1.63, "rev-vdW-DF2": 1.49, "RPBE": 1.51, "ωB97M-V": 1.71}, {"member": "amorphous InGaZnO₄ with 6.9 OH per nm²", "note": "It lies at whichever site of one amorphous patch its own search chose, so a difference from another member can be that of their sites.", "r²SCAN+rVV10": 0.89, "HSE06-D3(BJ)": 1.06, "rev-vdW-DF2": 0.86, "RPBE": 1.35, "ωB97M-V": 1.12}, {"member": "amorphous SiO₂ with 4.1 OH per nm²", "note": "Its own record lists a doubt. Its first exchange was kept to paired silanols, and so may be at another site than that exchange's own record has. Its path starts with a bond already parted, so its barrier may be only a later part's. It lies at whichever site of one amorphous patch its own search chose, so a difference from another member can be that of their sites.", "r²SCAN+rVV10": 0.57, "CCSD(T) on a cluster": 0.69, "HSE06-D3(BJ)": 0.61, "rev-vdW-DF2": 0.55, "RPBE": 0.64, "ωB97M-V": 0.67}, {"member": "amorphous Ta₂O₅ with 4.7 OH per nm²", "note": "It lies at whichever site of one amorphous patch its own search chose, so a difference from another member can be that of their sites.", "r²SCAN+rVV10": 0.96, "HSE06-D3(BJ)": 1.04, "rev-vdW-DF2": 0.95, "RPBE": 1.03, "ωB97M-V": 1.17}, {"member": "hydroxylated hexagonal La₂O₃(0001), with 10.0 OH per nm²", "note": "Its own record lists a doubt. Its step draws two distant sites together, and its energies may be far lower at a closer pair.", "r²SCAN+rVV10": 1.16, "HSE06-D3(BJ)": 1.18, "rev-vdW-DF2": 1.15, "RPBE": 1.36, "ωB97M-V": 1.27}, {"member": "hydroxylated α-Al₂O₃(0001), with 15.3 bridging OH per nm²", "r²SCAN+rVV10": 0.75, "HSE06-D3(BJ)": 0.8, "rev-vdW-DF2": 0.73, "RPBE": 0.77, "ωB97M-V": 0.88}], "agreement": {"margin": 0.03, "all methods but RPBE and CCSD(T) on a cluster": {"on_each_member's_sign": {"agree": 6, "disagree": 0}, "on_each_pair's_order": {"agree": 14, "disagree": 0, "too_close_to_tell": 1}}, "all methods": {"on_each_member's_sign": {"agree": 6, "disagree": 0}, "on_each_pair's_order": {"agree": 13, "disagree": 1, "too_close_to_tell": 1}}, "HSE06-D3(BJ) against r²SCAN+rVV10": {"on_each_member's_sign": {"agree": 6, "disagree": 0}, "on_each_pair's_order": {"agree": 14, "disagree": 0, "too_close_to_tell": 1}, "mean_difference": 0.0733, "mean_absolute_difference_as_percent_of_the_mean_size": 7.5, "mean_absolute_difference_in_changes_between_members_as_percent_of_their_mean_size": 14.5}, "rev-vdW-DF2 against r²SCAN+rVV10": {"on_each_member's_sign": {"agree": 6, "disagree": 0}, "on_each_pair's_order": {"agree": 15, "disagree": 0}, "mean_difference": -0.025, "mean_absolute_difference_as_percent_of_the_mean_size": 2.6, "mean_absolute_difference_in_changes_between_members_as_percent_of_their_mean_size": 5.0}, "ωB97M-V against r²SCAN+rVV10": {"on_each_member's_sign": {"agree": 6, "disagree": 0}, "on_each_pair's_order": {"agree": 15, "disagree": 0}, "mean_difference": 0.157, "mean_absolute_difference_as_percent_of_the_mean_size": 16.0, "mean_absolute_difference_in_changes_between_members_as_percent_of_their_mean_size": 15.8}, "RPBE against r²SCAN+rVV10": {"on_each_member's_sign": {"agree": 6, "disagree": 0}, "on_each_pair's_order": {"agree": 13, "disagree": 1, "too_close_to_tell": 1}, "mean_difference": 0.13, "mean_absolute_difference_as_percent_of_the_mean_size": 14.6, "mean_absolute_difference_in_changes_between_members_as_percent_of_their_mean_size": 49.0}}}, {"quantity": "the largest rise on the whole way from the reactants to the products, any desorption included, in eV", "methods_and_checks": [{"for": ["AlN(10-10), with one NH₂ on each top Al and one H on each top N", "amorphous InGaZnO₄ with 6.9 OH per nm²", "amorphous Ta₂O₅ with 4.7 OH per nm²", "hydroxylated hexagonal La₂O₃(0001), with 10.0 OH per nm²", "hydroxylated α-Al₂O₃(0001), with 15.3 bridging OH per nm²"], "about": "Plane-wave PAW DFT on slabs in the DFT code, with no zero-point terms. A learned potential proposed the structures, r²SCAN+rVV10 converged them, and any other method is a single point on those. This sort of step missed our check against measurements. Against 4 measured apparent activation energies, of silanes with silica's OH and of water with Al–CH₃, with zero-point terms added, r²SCAN+rVV10 was off by 0.27 eV on average (31% of their mean size), and too low in 2. On the same structures the error was 0.26 eV (30%) in HSE06-D3(BJ), 0.28 eV (33%) in rev-vdW-DF2, 0.48 eV (56%) in RPBE. Of 5 differences over 0.3 eV between those cases, r²SCAN+rVV10 had the right sign in 3, and was off by 0.45 eV (55%) on average. One reference was measured in supercritical CO₂, and one is our slope through two measured rates. No barrier of a metal precursor, or on a nitride, was checked. As a rough test of energies, one molecule's ligand exchanges in r²SCAN+rVV10 released this share of a whole cycle's measured heat, which includes the film's condensation: 72% for Al₂O₃. RPBE has no dispersion term, so can put a state that dispersion binds, as it does a large adsorbed molecule, far too high. The methods' agreement is therefore also counted without it."}, {"for": ["amorphous SiO₂ with 4.1 OH per nm²"], "about": "Plane-wave PAW DFT on slabs in the DFT code, with no zero-point terms. A learned potential proposed the structures, r²SCAN+rVV10 converged them, and any other method is a single point on those. This sort of step missed our check against measurements. Against 4 measured apparent activation energies, of silanes with silica's OH and of water with Al–CH₃, with zero-point terms added, r²SCAN+rVV10 was off by 0.27 eV on average (31% of their mean size), and too low in 2. On the same structures the error was 0.26 eV (30%) in HSE06-D3(BJ), 0.28 eV (33%) in rev-vdW-DF2, 0.48 eV (56%) in RPBE. Of 5 differences over 0.3 eV between those cases, r²SCAN+rVV10 had the right sign in 3, and was off by 0.45 eV (55%) on average. One reference was measured in supercritical CO₂, and one is our slope through two measured rates. No barrier of a metal precursor, or on a nitride, was checked. As a rough test of energies, one molecule's ligand exchanges in r²SCAN+rVV10 released this share of a whole cycle's measured heat, which includes the film's condensation: 72% for Al₂O₃. RPBE has no dispersion term, so can put a state that dispersion binds, as it does a large adsorbed molecule, far too high. The methods' agreement is therefore also counted without it. A value “on a cluster” is a hybrid's on the slab, corrected to the named method on a cluster that is cut from it, and so isn't independent of that hybrid's."}], "members": [{"member": "AlN(10-10), with one NH₂ on each top Al and one H on each top N", "note": "Its own record lists a doubt. Its path starts with a bond already parted, so its barrier may be only a later part's.", "r²SCAN+rVV10": 1.55, "HSE06-D3(BJ)": 1.63, "rev-vdW-DF2": 1.49, "RPBE": 1.51, "ωB97M-V": 1.71}, {"member": "amorphous InGaZnO₄ with 6.9 OH per nm²", "note": "It lies at whichever site of one amorphous patch its own search chose, so a difference from another member can be that of their sites.", "r²SCAN+rVV10": 0.89, "HSE06-D3(BJ)": 1.06, "rev-vdW-DF2": 0.86, "RPBE": 1.35, "ωB97M-V": 1.12}, {"member": "amorphous SiO₂ with 4.1 OH per nm²", "note": "Its own record lists a doubt. Its first exchange was kept to paired silanols, and so may be at another site than that exchange's own record has. Its path starts with a bond already parted, so its barrier may be only a later part's. It lies at whichever site of one amorphous patch its own search chose, so a difference from another member can be that of their sites.", "r²SCAN+rVV10": 0.57, "CCSD(T) on a cluster": 0.69, "HSE06-D3(BJ)": 0.61, "rev-vdW-DF2": 0.55, "RPBE": 0.64, "ωB97M-V": 0.67}, {"member": "amorphous Ta₂O₅ with 4.7 OH per nm²", "note": "It lies at whichever site of one amorphous patch its own search chose, so a difference from another member can be that of their sites.", "r²SCAN+rVV10": 0.96, "HSE06-D3(BJ)": 1.04, "rev-vdW-DF2": 0.95, "RPBE": 1.03, "ωB97M-V": 1.17}, {"member": "hydroxylated hexagonal La₂O₃(0001), with 10.0 OH per nm²", "note": "Its own record lists a doubt. Its step draws two distant sites together, and its energies may be far lower at a closer pair.", "r²SCAN+rVV10": 1.16, "HSE06-D3(BJ)": 1.18, "rev-vdW-DF2": 1.15, "RPBE": 1.36, "ωB97M-V": 1.27}, {"member": "hydroxylated α-Al₂O₃(0001), with 15.3 bridging OH per nm²", "r²SCAN+rVV10": 0.75, "HSE06-D3(BJ)": 0.8, "rev-vdW-DF2": 0.73, "RPBE": 0.77, "ωB97M-V": 0.88}], "agreement": {"margin": 0.03, "all methods but RPBE and CCSD(T) on a cluster": {"on_each_member's_sign": {"agree": 6, "disagree": 0}, "on_each_pair's_order": {"agree": 14, "disagree": 0, "too_close_to_tell": 1}}, "all methods": {"on_each_member's_sign": {"agree": 6, "disagree": 0}, "on_each_pair's_order": {"agree": 13, "disagree": 1, "too_close_to_tell": 1}}, "HSE06-D3(BJ) against r²SCAN+rVV10": {"on_each_member's_sign": {"agree": 6, "disagree": 0}, "on_each_pair's_order": {"agree": 14, "disagree": 0, "too_close_to_tell": 1}, "mean_difference": 0.0733, "mean_absolute_difference_as_percent_of_the_mean_size": 7.5, "mean_absolute_difference_in_changes_between_members_as_percent_of_their_mean_size": 14.5}, "rev-vdW-DF2 against r²SCAN+rVV10": {"on_each_member's_sign": {"agree": 6, "disagree": 0}, "on_each_pair's_order": {"agree": 15, "disagree": 0}, "mean_difference": -0.025, "mean_absolute_difference_as_percent_of_the_mean_size": 2.6, "mean_absolute_difference_in_changes_between_members_as_percent_of_their_mean_size": 5.0}, "ωB97M-V against r²SCAN+rVV10": {"on_each_member's_sign": {"agree": 6, "disagree": 0}, "on_each_pair's_order": {"agree": 15, "disagree": 0}, "mean_difference": 0.157, "mean_absolute_difference_as_percent_of_the_mean_size": 16.0, "mean_absolute_difference_in_changes_between_members_as_percent_of_their_mean_size": 15.8}, "RPBE against r²SCAN+rVV10": {"on_each_member's_sign": {"agree": 6, "disagree": 0}, "on_each_pair's_order": {"agree": 13, "disagree": 1, "too_close_to_tell": 1}, "mean_difference": 0.13, "mean_absolute_difference_as_percent_of_the_mean_size": 14.6, "mean_absolute_difference_in_changes_between_members_as_percent_of_their_mean_size": 49.0}}}, {"quantity": "the reaction energy, in eV", "methods_and_checks": [{"for": ["AlN(10-10), with one NH₂ on each top Al and one H on each top N", "amorphous InGaZnO₄ with 6.9 OH per nm²", "amorphous Ta₂O₅ with 4.7 OH per nm²", "hydroxylated hexagonal La₂O₃(0001), with 10.0 OH per nm²", "hydroxylated α-Al₂O₃(0001), with 15.3 bridging OH per nm²"], "about": "Plane-wave PAW DFT on slabs in the DFT code, with no zero-point terms. A learned potential proposed the structures, r²SCAN+rVV10 converged them, and any other method is a single point on those. This sort of step missed our check against measurements. Against 4 measured apparent activation energies, of silanes with silica's OH and of water with Al–CH₃, with zero-point terms added, r²SCAN+rVV10 was off by 0.27 eV on average (31% of their mean size), and too low in 2. On the same structures the error was 0.26 eV (30%) in HSE06-D3(BJ), 0.28 eV (33%) in rev-vdW-DF2, 0.48 eV (56%) in RPBE. Of 5 differences over 0.3 eV between those cases, r²SCAN+rVV10 had the right sign in 3, and was off by 0.45 eV (55%) on average. One reference was measured in supercritical CO₂, and one is our slope through two measured rates. No barrier of a metal precursor, or on a nitride, was checked. As a rough test of energies, one molecule's ligand exchanges in r²SCAN+rVV10 released this share of a whole cycle's measured heat, which includes the film's condensation: 72% for Al₂O₃. RPBE has no dispersion term, so can put a state that dispersion binds, as it does a large adsorbed molecule, far too high. The methods' agreement is therefore also counted without it."}, {"for": ["amorphous SiO₂ with 4.1 OH per nm²"], "about": "Plane-wave PAW DFT on slabs in the DFT code, with no zero-point terms. A learned potential proposed the structures, r²SCAN+rVV10 converged them, and any other method is a single point on those. This sort of step missed our check against measurements. Against 4 measured apparent activation energies, of silanes with silica's OH and of water with Al–CH₃, with zero-point terms added, r²SCAN+rVV10 was off by 0.27 eV on average (31% of their mean size), and too low in 2. On the same structures the error was 0.26 eV (30%) in HSE06-D3(BJ), 0.28 eV (33%) in rev-vdW-DF2, 0.48 eV (56%) in RPBE. Of 5 differences over 0.3 eV between those cases, r²SCAN+rVV10 had the right sign in 3, and was off by 0.45 eV (55%) on average. One reference was measured in supercritical CO₂, and one is our slope through two measured rates. No barrier of a metal precursor, or on a nitride, was checked. As a rough test of energies, one molecule's ligand exchanges in r²SCAN+rVV10 released this share of a whole cycle's measured heat, which includes the film's condensation: 72% for Al₂O₃. RPBE has no dispersion term, so can put a state that dispersion binds, as it does a large adsorbed molecule, far too high. The methods' agreement is therefore also counted without it. A value “on a cluster” is a hybrid's on the slab, corrected to the named method on a cluster that is cut from it, and so isn't independent of that hybrid's."}], "members": [{"member": "AlN(10-10), with one NH₂ on each top Al and one H on each top N", "note": "Its own record lists a doubt. Its path starts with a bond already parted, so its barrier may be only a later part's.", "r²SCAN+rVV10": 0.33, "HSE06-D3(BJ)": 0.36, "rev-vdW-DF2": 0.16, "RPBE": -0.44, "ωB97M-V": 0.37}, {"member": "amorphous InGaZnO₄ with 6.9 OH per nm²", "note": "It lies at whichever site of one amorphous patch its own search chose, so a difference from another member can be that of their sites.", "r²SCAN+rVV10": -0.57, "HSE06-D3(BJ)": -0.45, "rev-vdW-DF2": -0.61, "RPBE": -0.65, "ωB97M-V": -0.46}, {"member": "amorphous SiO₂ with 4.1 OH per nm²", "note": "Its own record lists a doubt. Its first exchange was kept to paired silanols, and so may be at another site than that exchange's own record has. Its path starts with a bond already parted, so its barrier may be only a later part's. It lies at whichever site of one amorphous patch its own search chose, so a difference from another member can be that of their sites.", "r²SCAN+rVV10": -0.65, "CCSD(T) on a cluster": -0.71, "HSE06-D3(BJ)": -0.6, "rev-vdW-DF2": -0.71, "RPBE": -1.0, "ωB97M-V": -0.67}, {"member": "amorphous Ta₂O₅ with 4.7 OH per nm²", "note": "It lies at whichever site of one amorphous patch its own search chose, so a difference from another member can be that of their sites.", "r²SCAN+rVV10": -0.85, "HSE06-D3(BJ)": -0.75, "rev-vdW-DF2": -0.85, "RPBE": -1.05, "ωB97M-V": -0.77}, {"member": "hydroxylated hexagonal La₂O₃(0001), with 10.0 OH per nm²", "note": "Its own record lists a doubt. Its step draws two distant sites together, and its energies may be far lower at a closer pair.", "r²SCAN+rVV10": -0.42, "HSE06-D3(BJ)": -0.36, "rev-vdW-DF2": -0.55, "RPBE": -1.18, "ωB97M-V": -0.3}, {"member": "hydroxylated α-Al₂O₃(0001), with 15.3 bridging OH per nm²", "r²SCAN+rVV10": -1.61, "HSE06-D3(BJ)": -1.55, "rev-vdW-DF2": -1.57, "RPBE": -1.92, "ωB97M-V": -1.61}], "agreement": {"margin": 0.03, "all methods but RPBE and CCSD(T) on a cluster": {"on_each_member's_sign": {"agree": 6, "disagree": 0}, "on_each_pair's_order": {"agree": 15, "disagree": 0}}, "all methods": {"on_each_member's_sign": {"agree": 5, "disagree": 1}, "on_each_pair's_order": {"agree": 12, "disagree": 3}}, "HSE06-D3(BJ) against r²SCAN+rVV10": {"on_each_member's_sign": {"agree": 6, "disagree": 0}, "on_each_pair's_order": {"agree": 15, "disagree": 0}, "mean_difference": 0.07, "mean_absolute_difference_as_percent_of_the_mean_size": 9.5, "mean_absolute_difference_in_changes_between_members_as_percent_of_their_mean_size": 5.4}, "rev-vdW-DF2 against r²SCAN+rVV10": {"on_each_member's_sign": {"agree": 6, "disagree": 0}, "on_each_pair's_order": {"agree": 15, "disagree": 0}, "mean_difference": -0.06, "mean_absolute_difference_as_percent_of_the_mean_size": 9.9, "mean_absolute_difference_in_changes_between_members_as_percent_of_their_mean_size": 13.2}, "ωB97M-V against r²SCAN+rVV10": {"on_each_member's_sign": {"agree": 6, "disagree": 0}, "on_each_pair's_order": {"agree": 15, "disagree": 0}, "mean_difference": 0.055, "mean_absolute_difference_as_percent_of_the_mean_size": 8.4, "mean_absolute_difference_in_changes_between_members_as_percent_of_their_mean_size": 9.7}, "RPBE against r²SCAN+rVV10": {"on_each_member's_sign": {"agree": 5, "disagree": 1}, "on_each_pair's_order": {"agree": 12, "disagree": 3}, "mean_difference": -0.412, "mean_absolute_difference_as_percent_of_the_mean_size": 55.8, "mean_absolute_difference_in_changes_between_members_as_percent_of_their_mean_size": 46.7}}}]}